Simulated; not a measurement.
{"formula": "K2MnP2S6", "space_group": "P2_1/c", "property": "refractive index and optical absorption", "method": {"name": "r²SCAN+rVV10 by independent particles, moved to HSE06's gap, without excitons, local fields, phonons or spin–orbit coupling", "program": "dft", "known_error": "We have no test on magnets, and in our tests on 54 other crystals with direct gaps over 1.2 eV, it missed the refractive index measured below the gap by 3% on average."}, "notes": ["In a magnet one shift for all transitions is crude, and those within an ion's own shell, which colour many such crystals, are missing.", "The onsets share the error of HSE06's gap. In our tests on eight chalcogenides of divalent manganese, HSE06 missed the measured gap by 0.3 eV on average, and was about 1 eV too narrow in the one oxide.", "The remaining notes are on the crystal's structure and ground state.", "Without a U, the gap in r²SCAN+rVV10 of a compound with moments on an open d shell can be several times too narrow.", "r²SCAN+rVV10 can choose the wrong magnetic order, or give one to a crystal that really has none."], "values": {"refractive_index_at_long_wavelengths": 2.1, "electronic_permittivity": 4.39, "refractive_index_at_589_nm": 2.17, "refractive_index_at_589_nm_by_polarisation": {"nearly perpendicular to the ab plane": 2.06, "along b": 2.15, "at 7° from a": 2.29}, "birefringence_at_long_wavelengths": 0.206, "birefringence_at_589_nm": 0.232, "abbe_number": 22, "onset_of_direct_absorption_at_1_per_μm_eV": 3.59, "onset_above_band_gap_eV": 0.16, "onset_of_direct_absorption_at_10_per_μm_eV": 4.72, "direct_absorption_at_589_nm_per_μm": 0, "efficiency_of_an_ideal_solar_cell_0.5_μm_thick_by_direct_absorption_percent": 0.9}, "structure": {"cell": {"a": 6.158, "b": 12.076, "c": 8.488, "beta": 122.85}, "sites": [["K", "4e", 0.309, 0.1869, 0.5302], ["Mn", "2a", 0, 0, 0], ["P", "4e", 0.3476, 0.5364, 0.3634], ["S", "4e", 0.0645, 0.0791, 0.7427], ["S", "4e", 0.2145, 0.6701, 0.4305], ["S", "4e", 0.459, 0.0656, 0.263]], "relaxed_in": "r²SCAN+rVV10", "starting_structure": "a calculated one from the Materials Project"}, "ground_state": {"method": "r²SCAN+rVV10", "program": "dft", "energy_above_hull_meV_per_atom": 0, "magnetic_order": "antiferromagnetic"}, "notes_on_the_results": {"notes": ["Every transition is moved up by 1.24 eV, which makes the least direct gap 3.52 eV, as in HSE06. The band gap in HSE06 is 3.43 eV, and without phonons nothing is absorbed between the two.", "The transition across r²SCAN+rVV10's least direct gap is weak: its Kane energy 2|p|²/m is 0.03 eV, as a mean over polarisations. The first transition at that point whose mean Kane energy is 1 eV or more lies 1.70 eV higher.", "Some polarisation reaches 1 per μm at 3.54 eV, and at 3.65 eV all of them do, a spread of 0.10 eV. The first polarisation lies at 4° from a and the last along b, 90° apart.", "Up to 11 eV, the mean ε₂, smoothed, has peaks of 0.55 at 4.1 eV and 6.6 at 9.2 eV."]}, "run_times": {"this_property": ["HSE06 single point with band energies (44 atoms, 6 k-points, bands at 7 k-points, spin-polarised): 2.3 min on 32 vCPUs (AMD EPYC).", "r²SCAN+rVV10 single point with independent-particle optics, 2 runs (44 atoms, 45 k-points, spin-polarised): 96 s (1 k-point for the optics, 95 empty bands) and 51 min (214 empty bands) on 16 vCPUs (AMD EPYC).", "Together these used 15 vCPU-hours."]}}